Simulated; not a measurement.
{"formula": "Hf3GeO8", "space_group": "P-43m", "property": "point defect", "of": {"defect": "Ge vacancy"}, "method": {"name": "r²SCAN supercell at one k-point, searched from several starting structures in PBEsol, corrected for its size, and set against HSE06's band edges", "program": "VASP 6.6.1, with our DFT code for the band edges and the permittivity, and pydefect 0.10.1 for the correction", "known_error": "This sort of defect wasn't checked systematically, but donors' levels deeper than 0.1 eV were 0.4 eV from measured ones on average, and anion vacancies' 0.6 eV; formation energies were 0.5 eV off for Schottky and Frenkel pairs, nearly all in halides, and a like calculation of neutral oxygen vacancies was 0.8 eV off."}, "notes": ["Only the nearest neighbours are listed, so longer bonds may be left out.", "The remaining notes are on the crystal's structure and ground state.", "The gap in r²SCAN is typically 20 to 30% too narrow, by our tests."], "caution": "Some of these results are doubtful; see the notes after them.", "structure": {"cell": {"a": 5.036}, "sites": [["Hf", "3c", 0, 0.5, 0.5], ["Ge", "1a", 0, 0, 0], ["O", "4e", 0.2043, 0.2043, 0.2043], ["O", "4e", 0.6997, 0.6997, 0.6997]], "relaxed_in": "r²SCAN", "starting_structure": "a calculated one from the Alexandria database"}, "values": {"stable_charges": null, "transition_levels": null, "formation_energy_with_fermi_level_at_valence_band_top_eV": null, "formation_energy_with_fermi_level_in_mid_gap_eV": null}, "ground_state": {"method": "r²SCAN", "program": "our DFT code", "energy_above_hull_meV_per_atom": 13, "magnetic_order": "none"}, "notes_on_the_results": {"notes": ["Charges from +4 to −4 were calculated, in a supercell of 96 atoms whose images lie 10.1 Å apart. There, at one mean-value k-point, away from Γ, VASP relaxed 65 defect structures with PBEsol, and then, with r²SCAN, the best at each charge that the defect held. A relaxation stops, often at its first step in the second functional, once it is predicted to gain under 4 meV more in the first or 8 meV in the second, and that gain is counted. One that runs out of steps may have up to 50 meV left. The size correction (after Kumagai and Oba) uses a static permittivity of 19.7.", "The band edges are HSE06's, by our DFT code, 6.1 eV apart. Aligned by the mean electrostatic potential, HSE06's valence-band top lies 0.74 eV below r²SCAN's, and its conduction-band bottom 0.50 eV above r²SCAN's, whose gap is 4.86 eV with the supercell's settings. These values leave out spin–orbit coupling, which hardly changes the ground state's gap. Unless it is said below, a deep level stays put while those edges move, so its depth changes by that edge's shift.", "The defect's levels aren't settled, since at a charge of +1 a run didn't finish or didn't settle.", "The study goes on without counting those runs of the defect, so none of the numbers below is settled. That leaves no calculated state at a charge of +1, though one there may be stable. It may lie far lower, so any formation energy below may be far too high, and any charge beyond those that were calculated is a guess. As the Fermi level rises through the gap, the defect's charge goes from +3 to +2, then 0, then −4. (+3/+2) lies 0.68 eV above the valence-band top and 5.43 eV below the conduction-band bottom. (+2/0) isn't settled: at a charge of +1, a state that holds its electron may be missing. Whatever that state's energy, the charges +2 and 0 cross 1.45 eV above the valence-band top and 4.65 eV below the conduction-band bottom. The charge of 0 may not be stable at all, since the state at a charge of +1 may lie lower. (0/−4) lies 2.04 eV above the valence-band top and 4.06 eV below the conduction-band bottom. It takes more than one electron at once (negative U), and there the charge −1 lies 0.21 eV higher, −2 lies 0.18 eV higher and −3 lies 0.34 eV higher. But one of the defect's orbitals is on the border between those that move with their band edge and those that don't, which leaves its level (+3/+2) unsettled.", "At a charge of −4, its 4 nearest O (at first 1.78 Å away) move about 0.2 Å outwards. At a charge of 0, one O atom nearby moves 2.0 Å, into the empty site, and then has 2 O at 1.44 Å. At a charge of +2, one O atom nearby moves 2.0 Å, into the empty site, and then has 2 O at 1.38 Å. At a charge of +3, with one unpaired electron, one O atom nearby moves 2.0 Å, into the empty site, and then has 2 O at 1.34 Å.", "Formation energy, not settled: 2.59 eV with the Fermi level in mid-gap (3.05 eV at the valence-band top and −9.62 eV at the conduction-band bottom), under the conditions of growth that favour the defect most, with a chemical potential, counted from the element at 0 K, of −3.36 eV for Ge, in equilibrium with O₂ gas at 1000 K and 1 bar, solid HfO₂ from the Materials Project and solid HfGeO₄ from the Materials Project. Under the conditions that favour it least, it costs 3.36 eV more. Where the energy is below zero, the defect would form until it had moved the Fermi level. These energies put the crystal 13 meV per atom above its competing phases of other formulas, which is within the functional's error, so it is taken as level with them, which narrows the chemical potentials' range or fixes them.", "At a charge of 0 the defect can capture an electron from the conduction-band bottom, which frees 3.85 eV. Its luminescence isn't settled, since its levels aren't, so these numbers are only for information. The atoms then rearrange, by 10.8 amu^½ Å in mass-weighted distance, and give 3.69 eV to phonons, so the emission peaks at 0.16 eV. Of that relaxation, 0.27 eV is the correction for the cell's size, mostly for the ions' polarisation beyond it. The motion and its forces are only those within the cell. An atom moves by 1.5 Å or more, so that distance is too long if a like site lies nearer. By the forces that set off that motion, the phonons' mean energy is 22 meV, and so the Huang–Rhys factor is 171. That makes the band 0.66 eV wide at half its height in the cold, and 1.06 eV at 300 K. The two states' parabolas cross 0.00 eV up, which is the classical barrier to capture without light. Any error in HSE06's gap passes into these energies. This capture is at the level (0/−1), 2.25 eV above the valence-band top and 3.85 eV below the conduction-band bottom. That isn't among the levels above, since the state at a charge of −1 misses being stable by 0.21 eV where it comes nearest. In that state, with one unpaired electron and 84% of the atoms' spin on two O, one O atom nearby moves 1.0 Å, and then has 1 O at 1.34 Å, while one other O atom moves 1.0 Å.", "At a charge of +2 at least one starting structure didn't settle, or rearranged the whole cell, and is left out. At a charge of −2 or above, the vacancy's holes can bond the anions around it in many ways. So further starting structures brought those anions together, or moved one towards the empty site. The most promising new structures, if any, were also relaxed in r²SCAN, and count where it finds them clearly lower. A still lower one isn't ruled out.", "These further numbers aren't settled. With a calculated band mass of 1.6 free-electron masses, a hydrogen-like model would bind the electron at a charge of +1 by roughly 0.22 eV.", "Another form of this crystal is 1 meV per atom lower, so this one may be unstable to a distortion that this supercell can't hold."]}, "run_times": {"this_property": ["Our DFT code, r²SCAN single point (12 atoms, 5×5×5 k-mesh): 7 s on 4 vCPUs (AMD EPYC).", "Our DFT code, HSE06 single point with band energies (12 atoms, 54 k-points, bands at 1 k-point): 20 s on 16 vCPUs (AMD EPYC).", "Our DFT code, r²SCAN single point with band energies (12 atoms, 128 k-points, bands at 4 k-points): 7 s on 4 vCPUs (AMD EPYC).", "Our DFT code, r²SCAN DFPT Γ-point phonons, permittivity and Born charges with their ground state (12 atoms, 5×5×5 k-mesh, further k-points of its own for the field's response): 22 s on 16 vCPUs (AMD EPYC).", "pydefect, finite-size charge corrections, 71 runs: 2 to 5 s each on 4 vCPUs, summing to 3.1 min.", "Its runs, timed or not, include those on the perfect crystal, and any on an element, but not those behind its hull of competing phases."]}}